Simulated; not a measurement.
{"step": "NH* → H* + N*", "face": "NbSi₂(10-12)", "about": "Part of a network of reactions for the thermal atomic layer deposition of NbSi2 on itself. The slab was cut from the crystal at rev-vdW-DF2's lattice (a = 4.810, c = 6.607 Å), and is 7.6 Å thick, with its lowest 52% of atoms held and Si outermost. In rev-vdW-DF2 it had the lowest surface energy, by only 1 to 3%, of 24 endings of 6 low-index faces that aren't polar, each in its smallest cell, at chemical potentials midway between those of the film's equilibria with its two neighbouring solids. In rev-vdW-DF2's tests of this slab with Cl, CO and an adatom, a finer k-mesh than the energies' moved an energy of adsorption by up to 0.006 eV (0.5%), a wider cell (where the site was the same) by 0.01 eV (1.0%), and more held layers by 0.03 eV (2.5%), where the percentages are of those energies' mean size.", "method": "Plane-wave PAW DFT in our DFT code. rev-vdW-DF2 made the structures and vibrations, from starts that learned potentials proposed, and r²SCAN+rVV10, optB88-vdW and RPBE are single points on those structures. optB88-vdW is close kin to rev-vdW-DF2, so their agreement shows little, and RPBE has no dispersion, so it binds large fragments too weakly. A star marks what is adsorbed. Each fragment is alone in its cell on a clean face, where a film that grows is crowded and rough. Energies are electronic, with no zero-point energy unless they say so. The slab is Nb27Si60, with its lowest 45 atoms held, in a cell of 1.53 nm² by 22.5 Å, with a dipole correction. Its k-mesh is 2×2 shifted for structures and 3×3 shifted for energies, which are extrapolated from a Gaussian smearing of 0.2 eV. Each energy had a search for lower electronic states. rev-vdW-DF2's also tested for a magnet, and the other methods have spin only where it found one. Wavenumbers are with the slab held still, so by the reduced mass the stretch of a bond to one of its atoms is too low, by up to about half where that atom is much the lighter. Reactants and products are each at their lowest found, and apart, from runs that aren't among those timed here. Atoms count as bonded within 1.22 times the sum of their covalent radii plus 0.1 Å, and hollows of different stacking aren't told apart.", "search": "The learned potential PET-MAD began 18 scans and 40 guesses with the bonds half made, and refined the lowest, which it also tried at 24 other places. Another learned potential climbed from 32 copies of the lowest tops. DFT tried 3 of the lowest paths, and a lower one may exist. Moves between sites and conformers are taken to be faster than the step. One calculator jumped between all these structures, which is the likely cause of any warning on its trajectory's energy.", "known_errors": ["Against 15 barriers of small molecules on Ru, Rh, Ir and NiAl, derived from measurements (three are those of functionals that match molecular beams, one of them RPBE), the mean absolute error was 0.41 eV (46% of the mean size) in rev-vdW-DF2, 0.50 (55%) in r²SCAN+rVV10, 0.35 (39%) in optB88-vdW and 0.16 (18%) in RPBE. On average rev-vdW-DF2 put the 7 from the gas 0.56 eV (77%) too low, the 5 splittings on the surface 0.29 eV (31%) too low and the 3 recombinations 0.28 eV (22%) too high. In rev-vdW-DF2, 29 differences between them of over 0.2 eV (0.87 on average) were 58% off, and 86% had the right sign. So rev-vdW-DF2 missed our pass mark (0.2 eV and 25%, with differences under 50% off and 85% right in sign). RPBE met it. Trends between faces are barely tested. No measured case had a halogen, a precursor or a large ligand, or was on Mo or a silicide.", "A random 162 steps were searched again on PET-MAD alone, about three times as hard and from another seed. In rev-vdW-DF2 its top was over 0.1 eV lower (about 14% of a typical barrier) in 24, and that much higher in 11. Only 10 of the lower ones were converged saddles that lead to the products, and those were at most 0.5 eV lower.", "As a test of the program alone, VASP made r²SCAN+rVV10 single points on the same structures for 1099 steps of smaller fragments without spin. Its barriers differed from our DFT code's by a mean 0.004 eV (0.6% of their mean size), and by at most 0.03."], "outcome": "The top is a saddle that was converged on DFT's forces, with a negative curvature along its mode. DFT relaxations from its two sides gave the structures before and after it. Those could stop at 0.05 eV/Å, so either may be a shelf and no true minimum.", "top_above_the_reactants_eV": {"rev-vdW-DF2": 1.41, "r²SCAN+rVV10": 1.52, "optB88-vdW": 1.48, "RPBE": 1.42, "range": "0.11 eV, 8% of their mean size (0.11 eV without RPBE)"}, "reaction_energy_eV": {"rev-vdW-DF2": 0.18, "r²SCAN+rVV10": 0.2, "optB88-vdW": 0.18, "RPBE": 0.25, "range": "0.07 eV, 35% of their mean size (0.02 eV without RPBE)", "signs": "agree"}, "rates": {"about": "By transition-state theory, at kT/h over the highest in free energy of the top and the two sides, with no tunnelling, diffusion or count of equivalent paths. Where two fragments meet, a constant is per site, and is to be multiplied by both coverages. The adsorbate's atoms vibrate harmonically on a rigid slab, with imaginary modes and those under 50 cm⁻¹ raised to that, which understates the entropy of what is loosely bound.", "°C": [200, 300, 400], "forward": {"rev-vdW-DF2_zero_point_change_to_the_top_eV": -0.18, "rev-vdW-DF2_prefactor_over_the_top_at_300_°C_per_s": "9.3e+12", "log10_rate_constant_per_s": {"rev-vdW-DF2": [-0.2, 2.1, 3.8], "r²SCAN+rVV10": [-1.4, 1.2, 3.0], "optB88-vdW": [-0.9, 1.6, 3.3], "RPBE": [-0.4, 2.0, 3.7], "range": [1.2, 0.9, 0.8], "range_without_RPBE": [1.2, 0.9, 0.8]}}, "backward": {"rev-vdW-DF2_zero_point_change_to_the_top_eV": -0.06, "rev-vdW-DF2_prefactor_over_the_top_at_300_°C_per_s": "9.5e+12", "log10_rate_constant_per_s": {"rev-vdW-DF2": [0.4, 2.7, 4.2], "r²SCAN+rVV10": [-0.5, 1.9, 3.6], "optB88-vdW": [-0.3, 2.1, 3.7], "RPBE": [1.1, 3.2, 4.7], "range": [1.6, 1.3, 1.1], "range_without_RPBE": [0.9, 0.8, 0.6]}}}, "in_rev-vdW-DF2": {"apart": {"NH*": "N to 2 Nb and 1 Si", "H*": "H to 1 Nb and 1 Si", "N*": "N to 2 Nb and 1 Si"}, "along_the_path": {"before": {"eV_against_the_top_on_the_structures_mesh": -1.36, "parting_N1–H2_Å": 1.02, "bonded": "N to 1 Nb and 2 Si"}, "top": {"eV_against_the_top_on_the_structures_mesh": 0.0, "parting_N1–H2_Å": 1.51, "bonded": "N to 1 Nb and 2 Si; H to 1 Nb"}, "after": {"eV_against_the_top_on_the_structures_mesh": -0.76, "parting_N1–H2_Å": 2.32, "bonded": "N to 1 Nb and 2 Si; H to 2 Nb"}}, "at_the_top": {"bonds_to_the_slab_Å": {"N1–Si(s)": [1.76, 1.8], "N1–Nb(s)": [2.28], "H2–Nb(s)": [1.96]}, "bader_charge_e": -1.9, "bader_charges_e": {"N1": -1.87, "H2": -0.03}, "work_function_eV": {"clean": 4.98, "with_it": 4.97}, "d_band_centre_of_the_bonded_atoms_when_clean_eV": 0.59, "largest_move_of_a_slab_atom_Å": 0.52, "wavenumbers_cm-1": "1375i 353 479 591 719 1223", "structure_Å": "N1 0.00 0.00 0.21; H2 1.01 -1.09 -0.08; Nb(s) -0.20 -1.38 -1.59; Si(s) 0.70 1.38 -0.64; Si(s) -1.80 -0.04 0.12"}}, "notes_on_the_results": {"doubts": ["NH* moves an atom of the slab by 0.77 Å, so it doesn't simply lie on the face as that was cut.", "N* moves an atom of the slab by 0.78 Å, so it doesn't simply lie on the face as that was cut."]}, "run_times": ["a search for a fragment's poses with the learned potential PET-MAD (89 atoms): 93 s on 16 vCPUs (AMD EPYC).", "a search for a step's saddles with the learned potential PET-MAD (89 atoms): 697 s on 16 vCPUs (AMD EPYC).", "rev-vdW-DF2 search for a saddle and its ends in our DFT code, with the learned potential PET-MAD choosing the steps, 2 runs (89 atoms): 540 to 956 s each on 16 vCPUs (AMD EPYC, Intel Xeon).", "rev-vdW-DF2 relaxation of a slab in our DFT code (87 atoms): 33 s on 16 vCPUs (AMD EPYC).", "rev-vdW-DF2 single point on a slab in our DFT code, with a search for lower electronic states, 3 runs (87 to 89 atoms): 16 to 414 s each on 16 vCPUs (AMD EPYC, Intel Xeon).", "r²SCAN+rVV10 single point on a slab in our DFT code, with a search for lower electronic states, 2 runs (87 to 89 atoms): 119 to 126 s each on 16 vCPUs (AMD EPYC).", "optB88-vdW single point on a slab in our DFT code, with a search for lower electronic states, 2 runs (87 to 89 atoms): 36 to 99 s each on 16 vCPUs (AMD EPYC, Intel Xeon).", "RPBE single point on a slab in our DFT code, with a search for lower electronic states, 2 runs (87 to 89 atoms): 31 to 57 s each on 16 vCPUs (AMD EPYC, Intel Xeon).", "searches for saddles and their ends with a learned potential, and not DFT (89 atoms): 11 s on one shared H100.", "rev-vdW-DF2 force constants of an adsorbate by finite differences in our DFT code (89 atoms): 452 s on 16 vCPUs (Intel Xeon)."]}